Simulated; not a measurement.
{"material": "C2/m Pt₃Si(11-1) on P6/mmm LaGa₂(0001)", "family": "joints between two conductors", "design": {"substrate": "LaGa2", "film": "Pt3Si", "fit": 1}, "method": "One abrupt interface between two stoichiometric slabs in vacuum, at 0 K, with the film strained to the substrate. Indices are on the axes of each space group's standard setting. Each crystal was relaxed beforehand in r²SCAN+rVV10 in VASP. The learned potential PET-MAD ranked its faces and endings, and with D3 chose the arrangement, and but for magnetic metals and some other magnets set the film's thinning and inner displacements and each slab's far face, which DFT holds as they are. r²SCAN+rVV10 in our DFT code (PAW, 480 eV, dipole correction) relaxed up to 6 Å on each side of the interface, and the same atoms of each slab alone, for up to three pairs of endings. The values are those of the pair with the highest work of separation less the cost of its two cuts, which is the potential's less what the bare slabs gain in DFT.", "check_against_measurements": {"summary": "The works were compared with published values for 30 pairs. The 6 pairs of solid elements, whose values rest on estimated surface energies, were 0.27 J/m² off (root mean square), but the 24 of a metal on a carbide, nitride or boride, mostly measured as liquid drops and then raised by 28% (the median by which the solid metals' calculated surface energies exceed their liquids' measured surface tensions), were 1.3 J/m² too high on average, and their differences hardly beat predicting none (1.15 against 1.26 J/m²). The work functions of 41 faces, nearly all of elements, were 0.31 eV off, and 0.11 eV too low on average. Works between other compounds, and the distance, are unchecked. About a fifth of the library was added after this comparison: most of its magnets, ordered alloys and semimetals, every crystal of over 24 atoms, and those with Pr, Nd or a noble gas.", "properties": {"work of separation": {"bar": "missed, with an error in a change of 1.18 J/m², against a bar of 0.45 and 1.44 for predicting no change", "least_change_taken_as_resolved": "1.45 J/m²"}, "contact potential": {"bar": "missed, with an error in a change of 0.41 eV, against a bar of 0.30 and 0.82 for predicting no change", "least_change_taken_as_resolved": "0.45 eV"}}}, "warnings": ["Nothing tests how far the two crystals would react in time, or whether this interface could be grown. Other faces, endings or oxygen contents can give very different values."], "caution": "Some of these results are doubtful; see the notes after them.", "substrate": {"formula": "LaGa2", "space_group": "P6/mmm", "lattice_lengths_A": [4.283, 4.283, 4.457], "face": "(0001)", "cells_in_the_ending": 1, "outer_planes_before_relaxing": "La, Ga₂ at 2.2 Å", "on_the_relaxed_bare_face": "each element's outermost atom lies at a depth of 0.0 Å for La and 1.9 Å for Ga", "bare_work_function_eV": 3.44}, "film": {"formula": "Pt3Si", "space_group": "C2/m", "lattice_lengths_A": [7.682, 7.844, 5.382], "face": "(11-1)", "cells_in_the_ending": 1, "outer_planes_before_relaxing": "Pt, Pt₂Si at 0.7 Å, Pt₂Si at 2.5 Å", "on_the_relaxed_bare_face": "each element's outermost atom lies at a depth of 0.0 Å for Pt and 0.3 Å for Si", "note": "The lattice lengths are the unstrained crystal's, and the bare levels the strained film's.", "bare_work_function_eV": 5.31}, "fit": "4 cells of Pt₃Si(11-1) on 7 of LaGa₂(0001), with [101] along [5-4-10], in 111.2 Å² and 159 atoms; the film is strained by +3.4% and +0.7% in the plane and −2.0% along its normal", "values": {"work_of_separation_J_per_m2": 3.61, "shortest_distance_across_A": 2.69, "contact_potential_eV": 1.88}, "standard_errors": {"work_of_separation_J_per_m2": 0.06, "contact_potential_eV": 0.02, "shortest_distance_across_A": 0.08}, "definitions": {"work_of_separation_J_per_m2": "The energy to part the interface into two relaxed slabs, with the film still strained.", "shortest_distance_across_A": "The shortest distance between an atom of the substrate and one of the film.", "contact_potential_eV": "The film's work function less the substrate's, on the bare faces that join.", "standard_errors": "Rough allowances for tied endings, a field in a slab, charge in r²SCAN's bands or a semimetal's gap on the k-mesh. They aren't statistical, and leave out the method's own error."}, "search": ["the learned potential PET-MAD, with D3's dispersion, relaxed 64 placings of 4 pairs of endings, and has a work of separation of 3.65 J/m² for this one", "LaGa₂ ends, before relaxing and in one cell of its face, in La, Ga₂ at 2.2 Å", "Pt₃Si ends, before relaxing and in one cell of its face, in Pt, Pt₂Si at 0.7 Å, Pt₂Si at 2.5 Å"], "other_endings": ["in the same DFT with Pt₃Si ending in Pt₂Si, Pt at 0.8 Å, Pt at 2.0 Å, Pt₂Si at 2.7 Å, which ranks 0.07 J/m² behind: contact potential +1.91 eV and work of separation 3.49 J/m², with a bare work function of 5.34 eV for Pt₃Si and Pt–La nearest across (its joined cell's furthest atom, of Si, moved 1.55 Å; less sure, for a rearranged joined cell)", "in the same DFT with LaGa₂ ending in Ga₂, La at 2.2 Å, which ranks 0.77 J/m² behind: contact potential +0.97 eV and work of separation 2.84 J/m², with a bare work function of 4.34 eV for LaGa₂ and Pt–Ga nearest across (its joined cell's furthest atom, of Pt, moved 0.88 Å)", "another pair of endings ties with the first, in this ranking or in the potential's alone, so its values could have come first"], "bonding": "shortest distance across 2.69 Å (Pt–Ga, the film's atom first); contacts within 1.17 times their covalent radii and 0.7 Å of both atoms' shortest: Pt–Ga 0.9 per nm² at 2.69 Å, Pt–La 28.8 per nm² at 2.69–3.45 Å, Si–La 9.9 per nm² at 3.11–3.44 Å", "structure": {"cell_A": [[-2.142, 11.128, 0.0], [-8.566, -7.419, 0.0], [0.0, 0.0, 38.4]], "symbols": "Ga Ga La Ga Ga La Ga Ga La Ga Ga La Ga Ga La Ga Ga La Ga Ga La Ga Ga La Ga Ga La Ga Ga La Ga Ga La Ga Ga La Ga Ga La Ga Ga La Ga Ga La Ga Ga La Ga Ga La Ga Ga La Ga Ga La Ga Ga La Ga Ga La Pt Pt Si Pt Pt Si Pt Pt Pt Pt Si Pt Pt Si Pt Pt Pt Pt Si Pt Pt Si Pt Pt Pt Pt Si Pt Pt Si Pt Pt Pt Pt Si Pt Pt Si Pt Pt Pt Pt Si Pt Pt Si Pt Pt Pt Pt Si Pt Pt Si Pt Pt Pt Pt Si Pt Pt Si Pt Pt Pt Pt Si Pt Pt Si Pt Pt Pt Pt Si Pt Pt Si Pt Pt Pt Pt Si Pt Pt Si Pt Pt Pt Pt Si Pt Pt Si Pt Pt", "substrate_atoms": 63, "positions_from_the_learned_potential_A": [[-6.42, -1.25, 7.15], [-4.28, -2.48, 7.15], [-6.42, -3.71, 9.05], [-6.42, -1.24, 11.22], [-4.28, -2.47, 11.22], [-6.42, -3.7, 13.39], [-6.41, -1.23, 15.6], [-4.28, -2.48, 15.33], [-6.36, -3.72, 17.88], [-8.56, 2.46, 7.15], [-6.42, 1.23, 7.15], [-8.56, -0.0, 9.05], [-8.57, 2.47, 11.22], [-6.42, 1.24, 11.22], [-8.56, 0.01, 13.39], [-8.57, 2.49, 15.62], [-6.43, 1.24, 15.41], [-8.46, 0.04, 17.89], [-4.28, 2.46, 7.15], [-2.14, 1.23, 7.15], [-4.28, -0.0, 9.05], [-4.28, 2.47, 11.22], [-2.14, 1.24, 11.22], [-4.27, 0.03, 13.45], [-4.32, 2.45, 15.92], [-2.15, 1.23, 15.44], [-4.15, -0.33, 17.94], [-6.42, 6.17, 7.15], [-4.28, 4.94, 7.15], [-6.42, 3.71, 9.05], [-6.42, 6.18, 11.22], [-4.28, 4.95, 11.22], [-6.41, 3.7, 13.42], [-6.42, 6.2, 15.68], [-4.3, 4.93, 15.36], [-6.7, 3.91, 17.91], [-8.56, -4.95, 7.15], [-8.56, 4.94, 7.15], [-10.7, 3.71, 9.05], [-8.57, -4.95, 11.22], [-8.57, 4.95, 11.22], [-10.7, 3.7, 13.42], [-8.56, -4.95, 15.56], [-8.56, 4.96, 15.34], [-8.58, -7.33, 17.97], [-2.14, 6.17, 7.15], [-8.56, -2.48, 7.15], [-2.14, 3.71, 9.05], [-2.14, 6.18, 11.22], [-8.57, -2.47, 11.22], [-2.15, 3.7, 13.44], [-2.13, 6.2, 15.42], [-8.54, -2.46, 15.48], [-2.06, 3.84, 17.83], [-2.14, -1.25, 7.15], [-2.14, 8.65, 7.15], [-4.28, 7.42, 9.05], [-2.14, -1.24, 11.22], [-2.14, 8.66, 11.22], [-4.27, 7.42, 13.4], [-2.12, -1.25, 15.51], [-2.13, 8.66, 15.63], [-4.25, 7.32, 17.85], [-5.04, 6.64, 31.25], [-6.92, 4.37, 30.87], [-7.1, -5.92, 30.86], [-5.63, -4.02, 30.73], [-8.0, -4.5, 29.14], [-6.54, -2.54, 29.04], [-5.65, 7.51, 28.82], [-7.57, 5.52, 28.3], [-5.18, -2.24, 27.13], [-7.07, -4.24, 26.54], [-6.16, 5.8, 26.47], [-4.68, 7.76, 26.32], [-4.94, -3.89, 24.78], [-7.74, -5.65, 24.63], [-1.51, 2.55, 24.65], [-7.52, -3.32, 23.97], [-8.68, 5.08, 22.7], [-6.28, 7.52, 22.31], [-5.94, -1.85, 22.34], [-0.57, 2.52, 22.19], [-3.98, 7.36, 20.96], [-6.29, 6.12, 20.21], [-6.69, -3.71, 21.13], [-4.22, -2.71, 19.74], [-8.26, -2.64, 31.25], [-1.56, 2.52, 30.87], [-3.89, 3.36, 30.86], [-2.41, 5.25, 30.73], [-4.79, 4.77, 29.14], [-3.33, 6.73, 29.04], [-8.86, -1.76, 28.82], [-2.22, 3.66, 28.3], [-1.96, 7.03, 27.13], [-3.86, 5.03, 26.54], [-0.81, 3.95, 26.47], [-7.89, -1.52, 26.32], [-1.72, 5.38, 24.78], [-4.52, 3.63, 24.63], [-6.81, 4.42, 24.63], [-4.49, 6.09, 24.01], [-3.15, 3.83, 22.71], [-9.08, -2.05, 22.17], [-2.68, 6.2, 22.49], [-5.95, 4.67, 22.05], [-6.5, -1.13, 19.94], [-8.48, -2.5, 19.92], [-4.28, 4.79, 19.89], [-1.87, 6.22, 19.73], [-9.33, 2.93, 31.25], [-2.63, 8.08, 30.87], [-2.82, -2.21, 30.86], [-1.34, -0.31, 30.73], [-3.72, -0.79, 29.14], [-2.26, 1.17, 29.04], [-9.93, 3.8, 28.82], [-3.29, 9.23, 28.3], [-0.89, 1.47, 27.13], [-2.79, -0.53, 26.54], [-1.88, 9.51, 26.47], [-8.96, 4.05, 26.32], [-0.65, -0.18, 24.78], [-3.45, -1.94, 24.63], [-5.75, -1.19, 24.61], [-3.42, 0.52, 23.95], [-2.0, -1.68, 22.8], [-10.55, 3.67, 21.22], [-2.02, 0.62, 22.0], [-4.26, -0.42, 21.37], [-8.4, 5.0, 19.92], [-2.14, 8.72, 19.85], [-2.0, -1.13, 19.91], [-8.74, -4.89, 19.59], [-3.97, 1.07, 31.25], [-5.85, -1.19, 30.87], [-8.17, -0.35, 30.86], [-6.7, 1.54, 30.73], [-9.07, 1.06, 29.14], [-7.61, 3.02, 29.04], [-4.58, 1.95, 28.82], [-6.5, -0.05, 28.3], [-6.25, 3.32, 27.13], [-8.14, 1.32, 26.54], [-5.09, 0.24, 26.47], [-3.61, 2.19, 26.32], [-6.01, 1.67, 24.78], [-8.81, -0.08, 24.63], [-2.53, 8.1, 24.57], [-8.77, 2.43, 23.98], [-7.38, 0.12, 22.75], [-5.21, 2.0, 22.07], [-7.46, 2.86, 22.11], [-9.99, 0.84, 22.04], [-2.83, 2.23, 20.48], [-6.21, 1.25, 20.04], [-8.44, 2.26, 20.03], [-4.61, 2.33, 18.52]], "relaxed_positions_A": [[-6.42, -1.25, 7.15], [-4.28, -2.48, 7.15], [-6.42, -3.71, 9.05], [-6.42, -1.24, 11.22], [-4.28, -2.47, 11.22], [-6.43, -3.7, 13.44], [-6.4, -1.24, 15.65], [-4.26, -2.49, 15.52], [-6.37, -3.73, 18.03], [-8.56, 2.46, 7.15], [-6.42, 1.23, 7.15], [-8.56, -0.0, 9.05], [-8.57, 2.47, 11.22], [-6.42, 1.24, 11.22], [-8.57, -0.01, 13.45], [-8.58, 2.48, 15.66], [-6.43, 1.24, 15.59], [-8.48, 0.02, 17.99], [-4.28, 2.46, 7.15], [-2.14, 1.23, 7.15], [-4.28, -0.0, 9.05], [-4.28, 2.47, 11.22], [-2.14, 1.24, 11.22], [-4.28, 0.02, 13.48], [-4.31, 2.46, 16.03], [-2.15, 1.23, 15.6], [-4.19, -0.34, 18.04], [-6.42, 6.17, 7.15], [-4.28, 4.94, 7.15], [-6.42, 3.71, 9.05], [-6.42, 6.18, 11.22], [-4.28, 4.95, 11.22], [-6.41, 3.7, 13.48], [-6.41, 6.19, 15.66], [-4.28, 4.94, 15.53], [-6.69, 3.92, 17.99], [-8.56, -4.95, 7.15], [-8.56, 4.94, 7.15], [-10.7, 3.71, 9.05], [-8.57, -4.95, 11.22], [-8.57, 4.95, 11.22], [-10.71, 3.7, 13.45], [-8.57, -4.94, 15.71], [-8.59, 4.97, 15.51], [-8.56, -7.34, 18.09], [-2.14, 6.17, 7.15], [-8.56, -2.48, 7.15], [-2.14, 3.71, 9.05], [-2.14, 6.18, 11.22], [-8.57, -2.47, 11.22], [-2.14, 3.7, 13.47], [-2.13, 6.2, 15.63], [-8.55, -2.46, 15.62], [-2.06, 3.85, 17.98], [-2.14, -1.25, 7.15], [-2.14, 8.65, 7.15], [-4.28, 7.42, 9.05], [-2.14, -1.24, 11.22], [-2.14, 8.66, 11.22], [-4.28, 7.42, 13.43], [-2.1, -1.25, 15.63], [-2.12, 8.66, 15.64], [-4.24, 7.32, 17.99], [-5.07, 6.64, 31.4], [-6.95, 4.37, 31.02], [-7.13, -5.92, 31.01], [-5.66, -4.02, 30.88], [-8.03, -4.5, 29.3], [-6.57, -2.54, 29.2], [-5.68, 7.51, 28.98], [-7.6, 5.52, 28.46], [-5.21, -2.24, 27.29], [-7.1, -4.24, 26.69], [-6.19, 5.8, 26.63], [-4.71, 7.75, 26.48], [-4.97, -3.89, 24.93], [-7.77, -5.65, 24.78], [-1.53, 2.54, 24.81], [-7.55, -3.34, 24.13], [-8.71, 5.07, 22.83], [-6.25, 7.49, 22.48], [-5.87, -1.85, 22.47], [-0.61, 2.52, 22.35], [-3.98, 7.38, 21.09], [-6.34, 6.12, 20.37], [-6.65, -3.71, 21.28], [-4.23, -2.71, 19.89], [-8.29, -2.64, 31.4], [-1.59, 2.52, 31.02], [-3.92, 3.36, 31.01], [-2.44, 5.25, 30.88], [-4.82, 4.77, 29.3], [-3.36, 6.73, 29.2], [-8.89, -1.76, 28.98], [-2.25, 3.66, 28.46], [-2.0, 7.03, 27.29], [-3.89, 5.03, 26.69], [-0.84, 3.94, 26.63], [-7.92, -1.52, 26.48], [-1.75, 5.38, 24.93], [-4.55, 3.63, 24.78], [-6.85, 4.42, 24.77], [-4.52, 6.09, 24.2], [-3.18, 3.86, 22.89], [-9.16, -2.11, 22.36], [-2.72, 6.22, 22.65], [-5.93, 4.66, 22.2], [-6.52, -1.14, 20.08], [-8.5, -2.52, 20.12], [-4.3, 4.82, 20.01], [-1.85, 6.22, 19.89], [-9.36, 2.93, 31.4], [-2.66, 8.08, 31.02], [-2.85, -2.21, 31.01], [-1.37, -0.31, 30.88], [-3.75, -0.79, 29.3], [-2.29, 1.17, 29.2], [-9.96, 3.8, 28.98], [-3.32, 9.23, 28.46], [-0.92, 1.47, 27.29], [-2.82, -0.53, 26.69], [-1.91, 9.51, 26.63], [-8.99, 4.05, 26.48], [-0.68, -0.18, 24.93], [-3.48, -1.94, 24.78], [-5.79, -1.21, 24.74], [-3.44, 0.52, 24.1], [-2.04, -1.66, 22.93], [-10.59, 3.72, 21.28], [-2.04, 0.62, 22.13], [-4.25, -0.38, 21.42], [-8.4, 4.97, 20.05], [-2.12, 8.74, 20.0], [-2.02, -1.17, 20.01], [-8.72, -4.9, 19.77], [-4.0, 1.07, 31.4], [-5.88, -1.19, 31.02], [-8.2, -0.35, 31.01], [-6.73, 1.54, 30.88], [-9.1, 1.06, 29.3], [-7.64, 3.02, 29.2], [-4.61, 1.95, 28.98], [-6.53, -0.05, 28.46], [-6.28, 3.32, 27.29], [-8.17, 1.32, 26.69], [-5.12, 0.24, 26.63], [-3.64, 2.19, 26.48], [-6.04, 1.67, 24.93], [-8.84, -0.08, 24.78], [-2.57, 8.11, 24.73], [-8.75, 2.4, 24.12], [-7.42, 0.07, 22.88], [-5.24, 1.97, 22.27], [-7.49, 2.9, 22.23], [-10.06, 0.9, 22.22], [-2.86, 2.29, 20.67], [-6.21, 1.23, 20.21], [-8.45, 2.21, 20.18], [-4.65, 2.32, 18.7]], "largest_force_eV_per_A": 0.041}, "notes_on_the_results": {"warnings": ["The joined cell has rearranged, moving an atom of Si in Pt₃Si by 1.7 Å, and another search could end elsewhere.", "The crystals have begun to react or mix, and the values include that. These atoms have lost at least half of their shortest bonds to their own crystal, and are bonded to the other: 3 Pt of Pt₃Si (from Si to La)."]}, "run_times": ["structure search with the learned potential PET-MAD and D3 (159 atoms): 443 s on 16 vCPUs (AMD EPYC).", "r²SCAN+rVV10 relaxation of a slab in our DFT code, 4 runs (96 to 159 atoms): 131 to 893 s each on 16 vCPUs (AMD EPYC).", "r²SCAN+rVV10 single point of a slab in our DFT code, 2 runs (159 atoms): 234 to 802 s each on 60 vCPUs (Intel Xeon).", "r²SCAN+rVV10 relaxation of a slab in our DFT code, 3 runs (63 to 159 atoms): 423 to 3,466 s each on 16 vCPUs (AMD EPYC).", "r²SCAN+rVV10 single point of a slab in our DFT code, 2 runs (63 atoms): 395 to 506 s each on 16 vCPUs (AMD EPYC).", "r²SCAN+rVV10 single point of a slab in our DFT code, 2 runs (96 atoms): 230 to 240 s each on 16 vCPUs (AMD EPYC).", "r²SCAN+rVV10 single point of a slab in our DFT code (159 atoms): 853 s on 60 vCPUs (AMD EPYC)."]}